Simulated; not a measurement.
{"formula": "Rb2LiNp2S6", "space_group": "C2/m", "property": "effective masses", "method": {"name": "r²SCAN+rVV10 without spin–orbit coupling or phonons, as the bare bands' conductivity masses, averaged over each edge's carriers at 300 K", "program": "The DFT code and BoltzTraP2 26.3.1"}, "notes": ["A carrier's mass is the harmonic mean over directions.", "The distance to the next band is the least at one k-point, among the states within 0.1 eV of the edge.", "The masses are averaged over magnetic domains.", "The moments are held in their order, which a real crystal may have lost at 300 K. Another order, even of nearly the same energy, can halve or double a heavy mass.", "Values are capped at 50 mₑ. A heavier mass is only rough, and the interpolation's noise can make it far too light.", "In reality an actinide's 5f bands are much changed by spin–orbit coupling and by correlation, which are left out, so the figures for any edge that is made of them are only a rough guide.", "The remaining notes are on the crystal's structure and ground state.", "A partly filled 5f shell has several states in r²SCAN, and a calculation can end in one that is up to 0.1 eV per atom above the lowest, with another gap and another ranking of the magnetic orders.", "The ground state's moments on neptunium are the spins alone, without the orbital moments that spin–orbit coupling brings. The real moments on neptunium, and their order, may be quite different, or they may vanish.", "r²SCAN puts the filled 5f levels of neptunium too high and the empty ones too low, so the real gap may be much wider than r²SCAN's.", "r²SCAN+rVV10 can choose the wrong magnetic order, or give one to a crystal that really has none."], "caution": "Some of these results are doubtful; see the notes after them.", "structure": {"cell": {"a": 6.926, "b": 11.821, "c": 7.935, "beta": 105.5}, "sites": [["Rb", "4g", 0, 0.1581, 0], ["Li", "2c", 0, 0, 0.5], ["Np", "4h", 0, 0.3326, 0.5], ["S", "4i", 0.2912, 0, 0.3187], ["S", "8j", 0.2306, 0.1753, 0.6866]], "relaxed_in": "r²SCAN+rVV10", "starting_structure": "a calculated one from the Alexandria database"}, "values": {"electron_mass_mₑ": 4.1, "electron_masses_by_direction_mₑ": {"along b": 1.8, "along a": 5.8, "normal to the ab plane": "over 50"}, "electron_density_of_states_mass_mₑ": 5.7, "effective_density_of_conduction_states_at_300_K_per_cm3": 3.4e+20, "distance_to_the_next_conduction_band_of_its_spin_eV": 0.11, "hole_mass_mₑ": 3.5, "hole_masses_by_direction_mₑ": {"along b": 1.6, "along a": 4.8, "normal to the ab plane": 30}, "hole_density_of_states_mass_mₑ": 5.0, "effective_density_of_valence_states_at_300_K_per_cm3": 2.8e+20, "distance_to_the_next_valence_band_of_its_spin_eV": 0.24}, "ground_state": {"method": "r²SCAN+rVV10", "program": "dft", "energy_above_hull_meV_per_atom": 82, "magnetic_order": "antiferromagnetic"}, "notes_on_the_results": {"notes": ["Electrons: 1.82 mₑ along b, 5.75 along a and 280 normal to the ab plane, with a harmonic mean of 4.13. Their density-of-states mass, with all bands and valleys, is 5.72 mₑ. At the edge's own wavevector, the next band of its spin lies 0.25 eV higher. Among the states within 0.1 eV of the edge, that vertical distance falls to about 0.11 eV.", "The magnetic cell is twice as large as the crystal's primitive cell. That folds the bands, so the next band can be the same one, brought from another wavevector."], "on_the_method": {"known_error": "We have no test on magnets or on bands as narrow as its electrons' and holes', whose masses depend strongly on the functional, and whose real carriers often hop as small polarons."}}, "run_times": {"this_property": ["r²SCAN+rVV10 single point with band energies, 5 runs (22 atoms, 72 k-points, spin-polarised): from 11 min (bands at 46 k-points) to 23 min (bands at 320 k-points) on 16 vCPUs (Intel Xeon), summing to 84 min.", "BoltzTraP2, band interpolation and Boltzmann transport (22 atoms, 14 bands, 529 irreducible k-points): 6 s on 4 vCPUs (AMD EPYC).", "Together these used 22 vCPU-hours."]}}